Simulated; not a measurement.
{"formula": "Li3NpCl8", "space_group": "R-3m", "property": "orbital make-up of the electronic states", "method": {"name": "r²SCAN+rVV10, with Löwdin's projections of the states", "program": "our DFT code", "known_error": "In our tests on 61 crystals, our DFT code and VASP agreed within 0.05 eV on a centre and 1 point on a share nine times in ten, but another choice of orbitals often changes a share by 10 to 60% of itself, and typically moves a centre by 0.1 eV, or by 0.3 for an early metal's d and 0.7 for a metal's p."}, "notes": ["Our DFT code projects the states on free atoms' orbitals, made orthogonal by Löwdin's method, and our own script averages over energy, so counts and shares are approximate.", "A shell's centre is the mean energy of the middle 80% of its filled states, over all its element's atoms, and its marks are the means around their 10% and 90% points. Its count includes its share of the bonds, so a formally empty shell has one too.", "Energies are from the valence-band top, and states are counted down to −12 eV, or −17 for Np 6d and Cl 3p. A shell may have gaps between its marks, so its centre is a mean and needn't be a level. Weight in a distant band can pull a mark far out, and the centre too.", "In reality the 5f states of Np are much changed by spin–orbit coupling and by correlation, which are left out, so their figures are only a rough guide.", "The shares of the highest filled and the lowest empty state are means over any states that are degenerate with them. Those within 0.3 eV can differ, since a flatter band nearby can outweigh that state.", "The rest of the states lies in shells that aren't named, such as most elements' outer s, or in no orbital, as between the atoms. Most metals' empty p shells aren't projected on, so their neighbours' counts and shares take in part of that weight.", "The d shell of Np is wide enough to take in part of the neighbours' states, so its weight in the filled states can be too high.", "The remaining notes are on the crystal's structure and ground state.", "A partly filled 5f shell has several states in r²SCAN, and a calculation can end in one that is up to 0.1 eV per atom above the lowest, with another gap and another ranking of the magnetic orders.", "The ground state's moments on neptunium are the spins alone, without the orbital moments that spin–orbit coupling brings. The real moments on neptunium, and their order, may be quite different, or they may vanish.", "r²SCAN puts the filled 5f levels of neptunium too high and the empty ones too low, so the real gap may be much wider than r²SCAN's, as it was by 1.5 to 2 eV in our tests of three dioxides.", "r²SCAN+rVV10 can choose the wrong magnetic order, or give one to a crystal that really has none."], "caution": "The crystal's structure or ground state is in some doubt; see the notes after the results.", "structure": {"cell": {"a": 7.499, "c": 17.262}, "sites": [["Li", "9d", 0.5, 0, 0.5], ["Np", "3b", 0, 0, 0.5], ["Cl", "6c", 0, 0, 0.2282], ["Cl", "18h", 0.157, 0.843, 0.5858]], "relaxed_in": "r²SCAN+rVV10", "starting_structure": "a calculated one from the Alexandria database"}, "values": {"filled_shells": {"Np 6d": {"electrons_per_atom": 2.4, "centre_eV": null, "lower_mark_eV": null, "upper_mark_eV": -2.8}, "Np 5f": {"electrons_per_atom": 3.8, "centre_eV": -1.45, "lower_mark_eV": -2.6, "upper_mark_eV": -0.3}, "Cl 3p": {"electrons_per_atom": 5.4, "centre_eV": -1.95, "lower_mark_eV": -3.4, "upper_mark_eV": -0.3}}, "shares_within_0.3_eV_of_the_valence_band_top_percent": {"Cl 3p": 88, "Np 5f": 11, "the rest": 1}, "shares_within_0.3_eV_of_the_conduction_band_bottom_percent": {"Np 5f": 73, "Cl 3p": 25, "the rest": 2}, "shares_of_the_highest_filled_state_percent": {"Cl 3p": 95, "Np 5f": 4, "the rest": 1}, "shares_of_the_lowest_empty_state_percent": {"Np 5f": 73, "Cl 3p": 24, "the rest": 3}, "other_spins_edge_below_the_valence_band_top_eV": 0.04, "other_spins_edge_above_the_conduction_band_bottom_eV": 0.8, "top_and_bottom_have_opposite_spins": false}, "ground_state": {"method": "r²SCAN+rVV10", "program": "our DFT code", "energy_above_hull_meV_per_atom": null, "magnetic_order": "ferromagnetic", "kind_of_order_is_decided_in_this_method": false}, "notes_on_the_results": {"notes": ["Part of Np 6d lies far down, among the s bands, which pull its lower mark down to −14.7 eV, and can pull its centre too, which comes out at −5.59 eV, so neither is given as a value.", "The remaining notes are on the crystal's structure and ground state.", "The magnetic order is undecided, since the lowest states are too close to rank with confidence. The spins lie 7.2 Å or more apart and hardly couple, so they would be paramagnetic at all but the lowest temperatures.", "The gap depends on the order: in r²SCAN+rVV10 and on the same k-points, another state, with opposed spins and no net moment, has a gap that is 0.09 eV wider.", "The f electrons can settle in several states here, and a plain start needn't reach the lowest. So after a first relaxation and search of the magnetic orders, our DFT code searched for it, on coarse settings and with no symmetry imposed. The r²SCAN+rVV10 structure and order were then found again, starting from that search's orbitals, which have less symmetry than the structure that is given, as the final ones may. A lower state may still exist, as in a larger cell. The crystal isn't compared with competing phases, since their orbitals weren't searched in that way. The ground state wasn't run with spin–orbit coupling."]}, "run_times": {"this_property": ["Our DFT code, r²SCAN+rVV10 single point with density of states (12 atoms, 5×5×5 k-mesh, 9×9×9 k-mesh for the density of states, spin-polarised): 3.6 min on 16 vCPUs (Intel Xeon)."]}}